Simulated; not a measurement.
{"formula": "La3Mg2TaO9", "space_group": "P2_1/c", "property": "band gap", "method": {"name": "HSE06, without phonons or spin–orbit coupling, but for the values that name the coupling", "program": "dft"}, "notes": ["The change that spin–orbit coupling makes to the gap is from HSE06 made self-consistent with it.", "Coordinates of k are in the reciprocal axes of the conventional cell."], "values": {"band_gap_eV": 5.3, "gap_type": "indirect", "valence_top_at": "Γ", "conduction_bottom_at": "zone-boundary point k = (0.5, 0, 0)", "least_direct_gap_eV": 5.35, "least_direct_gap_at": "zone-boundary point k = (0.5, 0, 0)", "band_gap_with_spin_orbit_eV": 5.28, "least_direct_gap_with_spin_orbit_eV": 5.32}, "measured": ["Measured on LaMg0.6667Ta0.3333O3 (alloy, perovskite): optical gap 4.6 eV (powder, diffuse reflectance)."], "structure": {"cell": {"a": 7.974, "b": 5.685, "c": 18.591, "beta": 115.35}, "sites": [["La", "4e", 0.0808, 0.0324, 0.8404], ["La", "4e", 0.2338, 0.5467, 0.0034], ["La", "4e", 0.3909, 0.0415, 0.1551], ["Mg", "2a", 0, 0, 0], ["Mg", "2b", 0.5, 0, 0], ["Mg", "4e", 0.1692, 0.5048, 0.1698], ["Ta", "4e", 0.334, 0.5, 0.8325], ["O", "4e", 0.1139, 0.2031, 0.5717], ["O", "4e", 0.1194, 0.0216, 0.3606], ["O", "4e", 0.1359, 0.7048, 0.6002], ["O", "4e", 0.1957, 0.2034, 0.2384], ["O", "4e", 0.2178, 0.7175, 0.2677], ["O", "4e", 0.2288, 0.5309, 0.4757], ["O", "4e", 0.4416, 0.2155, 0.8993], ["O", "4e", 0.4567, 0.0177, 0.6982], ["O", "4e", 0.4763, 0.7008, 0.9261]], "relaxed_in": "r²SCAN", "starting_structure": "a calculated one from the Materials Project"}, "ground_state": {"method": "r²SCAN", "program": "dft", "energy_above_hull_meV_per_atom": 0, "band_gap_eV": 4.19, "band_gap_with_spin_orbit_eV": 4.16, "magnetic_order": "none"}, "notes_on_the_results": {"on_the_method": {"known_error": "In our tests on 35 oxides of early transition metals to which it gave over 4 eV, HSE06's gap was always wider than the measured one, mostly an edge of absorption, by 1.0 eV on average."}}, "run_times": {"this_property": ["HSE06 single point with band energies, 2 runs (60 atoms): 35 s (9 k-points, bands at 2 k-points) and 66 s (8 k-points, bands at 5 k-points) on 32 vCPUs (Intel Xeon).", "HSE06+SOC single point with band energies (60 atoms, 9 k-points, bands at 2 k-points): 7.4 min on 32 vCPUs (Intel Xeon).", "Together these used 4.8 vCPU-hours."]}}